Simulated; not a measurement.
{"material": "Tl(0001) on WSi₂(101) (molybdenum disilicide structure)", "family": "metal films on silicides and a germanide", "design": {"metal": "Tl(0001)", "substrate": "WSi2(101)"}, "interface": "Tl(0001) on WSi₂(101) (molybdenum disilicide structure)", "metal_structure": "hcp", "model": "A clean film on a clean face, at 0 K. It is strained to a common cell with at least six of its atoms to a layer, and never to a smaller one or a multiple of that, even where the two lattices match, so it usually meets the face at many different sites. The work of adhesion is the work to part them, or twice the metal's surface energy if that is less. The contact angle follows from it by the Young–Dupré equation.", "method": "r²SCAN+rVV10 with PAW at 450 eV, in the DFT code. The learned potential PET-MAD searched for the face's reconstruction and the film's placing, and DFT relaxed the lowest that it found, with the ceramic's lower half held and the film's outer layers rigid. There is no dipole correction. Each material's crystal and surface energy, and an insulator's band edges, were calculated once beforehand, and aren't among this design's timed runs.", "check_against_measurements": {"summary": "No measurement of wetting was found for these crystals, so the values are unchecked. On insulating oxides and halides, the same method's changes were 0.73 J/m² off, against 0.84 for predicting none.", "properties": {}}, "work_of_adhesion_J_per_m2": 0.94, "work_to_part_J_per_m2": 1.41, "work_to_part_before_sides_relax_J_per_m2": 1.56, "work_to_part_by_PET_MAD_J_per_m2": 1.16, "given_back_as_sides_relax_J_per_m2": {"film": 0.13, "ceramic": 0.01}, "contact_angle_degrees": 0, "metal_surface_energy_J_per_m2": 0.47, "ceramic_surface_energy_mean_of_both_faces_J_per_m2": 2.57, "first_layer_above_highest_ceramic_atom_angstrom": 2.32, "first_layer_to_nearest_ceramic_atom": {"Tl–Si": {"least_angstrom": 2.91, "mean_angstrom": 2.97, "film_atoms": 9, "film_atoms_near_the_least": 9, "near_means_within_angstrom": 0.35}, "Tl–W": {"least_angstrom": 3.22, "mean_angstrom": 3.54, "film_atoms": 9, "film_atoms_near_the_least": 5, "near_means_within_angstrom": 0.35}}, "in_the_top_angstrom_of_a_cell_of_the_bare_face": "1 Si and 1 W", "area_angstrom2": 94.6, "film_principal_strains": [0.0184, -0.0214], "angle_as_laid_between_film_shortest_in_plane_bond_and_face_shortest_repeat_degrees": 7.9, "k_mesh": [3, 3, 1], "crystals": ["WSi₂ is indexed in I4/mmm, with a = 3.205 Å, c = 7.796 Å, as DFT relaxed it. It started from the Crystallography Open Database's entry 1532195, which PET-MAD relaxed first."], "structure_relaxed_by_PET_MAD": {"cell_angstrom": [[-6.788, -5.992, 0.0], [5.6, -8.988, 0.0], [0.0, 0.0, 29.598]], "elements": ["Si", "Si", "Si", "Si", "Si", "Si", "Si", "W", "W", "W", "W", "W", "W", "W", "Si", "Si", "Si", "Si", "Si", "Si", "Si", "Si", "Si", "Si", "Si", "Si", "Si", "Si", "W", "W", "W", "W", "W", "W", "W", "Si", "Si", "Si", "Si", "Si", "Si", "Si", "Si", "Si", "Si", "Si", "Si", "Si", "Si", "W", "W", "W", "W", "W", "W", "W", "Si", "Si", "Si", "Si", "Si", "Si", "Si", "Tl", "Tl", "Tl", "Tl", "Tl", "Tl", "Tl", "Tl", "Tl", "Tl", "Tl", "Tl", "Tl", "Tl", "Tl", "Tl", "Tl", "Tl", "Tl", "Tl", "Tl", "Tl", "Tl", "Tl", "Tl", "Tl", "Tl", "Tl", "Tl", "Tl", "Tl", "Tl", "Tl", "Tl", "Tl", "Tl"], "positions_angstrom": [[-3.314, -10.742, 5.5], [-2.175, -7.746, 5.5], [0.104, -1.754, 5.5], [-1.035, -4.75, 5.5], [0.056, -13.738, 5.5], [1.195, -10.742, 5.5], [2.334, -7.746, 5.5], [-1.094, -9.873, 6.45], [0.045, -6.877, 6.45], [-4.464, -6.877, 6.45], [1.184, -3.881, 6.45], [-3.324, -3.881, 6.45], [3.415, -9.873, 6.45], [-2.234, -12.869, 6.45], [-3.381, -9.003, 7.328], [-2.241, -6.007, 7.328], [-6.75, -6.007, 7.328], [-1.102, -3.011, 7.328], [-0.011, -11.999, 7.328], [1.128, -9.003, 7.328], [2.268, -6.007, 7.328], [-2.262, -11.143, 8.339], [-1.122, -8.147, 8.339], [1.156, -2.155, 8.339], [0.017, -5.151, 8.339], [-4.492, -5.151, 8.339], [2.247, -11.143, 8.339], [3.386, -8.147, 8.339], [0.0, -10.288, 9.342], [1.139, -7.292, 9.342], [-3.37, -7.292, 9.342], [2.279, -4.296, 9.342], [-2.23, -4.296, 9.342], [-1.091, -1.3, 9.342], [-1.139, -13.284, 9.342], [-2.26, -9.424, 10.342], [-1.119, -6.429, 10.35], [-5.626, -6.438, 10.356], [0.022, -3.438, 10.355], [1.113, -12.429, 10.351], [2.249, -9.432, 10.343], [3.387, -6.432, 10.338], [-1.127, -11.581, 11.312], [0.01, -8.582, 11.325], [-4.496, -8.578, 11.343], [1.15, -5.583, 11.336], [-3.353, -5.586, 11.342], [-2.213, -2.593, 11.332], [4.523, -8.586, 11.316], [-3.396, -10.716, 12.255], [-2.249, -7.718, 12.262], [0.03, -1.721, 12.279], [-1.108, -4.718, 12.271], [-0.026, -13.712, 12.278], [1.111, -10.719, 12.271], [2.251, -7.722, 12.26], [-1.184, -9.857, 13.142], [-0.041, -6.857, 13.173], [-4.529, -6.852, 13.198], [1.11, -3.861, 13.193], [-3.394, -3.855, 13.182], [3.337, -9.848, 13.152], [-2.321, -12.841, 13.131], [-0.26, -5.315, 15.626], [-5.379, -8.389, 15.737], [-3.645, -5.421, 15.705], [1.645, -8.402, 15.262], [-3.579, -11.3, 15.335], [-1.951, -8.276, 15.453], [3.595, -11.448, 15.564], [-1.413, -14.583, 15.244], [0.11, -11.538, 15.235], [-1.863, -5.617, 18.612], [-0.261, -2.616, 18.61], [-5.427, -5.603, 18.554], [-0.0, -8.61, 18.331], [1.654, -5.62, 18.457], [-3.486, -8.616, 18.558], [1.818, -11.593, 18.523], [3.486, -8.605, 18.393], [-1.656, -11.602, 18.324], [0.06, -4.58, 21.339], [-5.087, -7.576, 21.339], [-3.447, -4.58, 21.339], [1.926, -7.576, 21.339], [-3.221, -10.572, 21.339], [-1.58, -7.576, 21.339], [3.793, -10.572, 21.339], [-1.354, -13.568, 21.339], [0.286, -10.572, 21.339], [-1.656, -5.579, 24.098], [-0.015, -2.583, 24.098], [-5.163, -5.579, 24.098], [0.211, -8.575, 24.098], [1.851, -5.579, 24.098], [-3.296, -8.575, 24.098], [2.077, -11.571, 24.098], [3.718, -8.575, 24.098], [-1.43, -11.571, 24.098]]}, "structure_relaxed_by_DFT": {"cell_angstrom": [[-6.788, -5.992, 0.0], [5.6, -8.988, 0.0], [0.0, 0.0, 29.598]], "elements": ["Si", "Si", "Si", "Si", "Si", "Si", "Si", "W", "W", "W", "W", "W", "W", "W", "Si", "Si", "Si", "Si", "Si", "Si", "Si", "Si", "Si", "Si", "Si", "Si", "Si", "Si", "W", "W", "W", "W", "W", "W", "W", "Si", "Si", "Si", "Si", "Si", "Si", "Si", "Si", "Si", "Si", "Si", "Si", "Si", "Si", "W", "W", "W", "W", "W", "W", "W", "Si", "Si", "Si", "Si", "Si", "Si", "Si", "Tl", "Tl", "Tl", "Tl", "Tl", "Tl", "Tl", "Tl", "Tl", "Tl", "Tl", "Tl", "Tl", "Tl", "Tl", "Tl", "Tl", "Tl", "Tl", "Tl", "Tl", "Tl", "Tl", "Tl", "Tl", "Tl", "Tl", "Tl", "Tl", "Tl", "Tl", "Tl", "Tl", "Tl", "Tl", "Tl"], "positions_angstrom": [[-3.314, -10.742, 5.5], [-2.175, -7.746, 5.5], [0.104, -1.754, 5.5], [-1.035, -4.75, 5.5], [0.056, -13.738, 5.5], [1.195, -10.742, 5.5], [2.334, -7.746, 5.5], [-1.094, -9.873, 6.45], [0.045, -6.877, 6.45], [-4.464, -6.877, 6.45], [1.184, -3.881, 6.45], [-3.324, -3.881, 6.45], [3.415, -9.873, 6.45], [-2.234, -12.869, 6.45], [-3.381, -9.003, 7.328], [-2.241, -6.007, 7.328], [-6.75, -6.007, 7.328], [-1.102, -3.011, 7.328], [-0.011, -11.999, 7.328], [1.128, -9.003, 7.328], [2.268, -6.007, 7.328], [-2.262, -11.143, 8.339], [-1.122, -8.147, 8.339], [1.156, -2.155, 8.339], [0.017, -5.151, 8.339], [-4.492, -5.151, 8.339], [2.247, -11.143, 8.339], [3.386, -8.147, 8.339], [0.0, -10.288, 9.342], [1.139, -7.292, 9.342], [-3.37, -7.292, 9.342], [2.279, -4.296, 9.342], [-2.23, -4.296, 9.342], [-1.091, -1.3, 9.342], [-1.139, -13.284, 9.342], [-2.252, -9.426, 10.334], [-1.113, -6.432, 10.342], [-5.625, -6.434, 10.348], [0.025, -3.436, 10.347], [1.114, -12.426, 10.342], [2.252, -9.429, 10.338], [3.393, -6.433, 10.333], [-1.14, -11.57, 11.32], [-0.002, -8.574, 11.332], [-4.508, -8.572, 11.338], [1.137, -5.579, 11.336], [-3.365, -5.576, 11.336], [-2.226, -2.581, 11.332], [4.509, -8.576, 11.322], [-3.42, -10.697, 12.229], [-2.276, -7.699, 12.236], [0.001, -1.706, 12.263], [-1.137, -4.7, 12.249], [-0.053, -13.697, 12.254], [1.085, -10.705, 12.249], [2.228, -7.705, 12.241], [-1.214, -9.844, 13.151], [-0.063, -6.845, 13.173], [-4.547, -6.83, 13.176], [1.095, -3.848, 13.176], [-3.424, -3.835, 13.161], [3.304, -9.827, 13.143], [-2.349, -12.827, 13.13], [-0.212, -5.354, 15.663], [-5.311, -8.394, 15.723], [-3.627, -5.414, 15.686], [1.646, -8.383, 15.332], [-3.559, -11.299, 15.399], [-1.909, -8.29, 15.519], [3.67, -11.481, 15.522], [-1.45, -14.54, 15.305], [0.097, -11.473, 15.302], [-1.884, -5.67, 18.533], [-0.274, -2.68, 18.533], [-5.438, -5.655, 18.497], [0.022, -8.651, 18.408], [1.674, -5.674, 18.472], [-3.496, -8.667, 18.499], [1.834, -11.628, 18.455], [3.515, -8.625, 18.376], [-1.626, -11.629, 18.36], [0.036, -4.583, 21.23], [-5.112, -7.579, 21.23], [-3.471, -4.583, 21.23], [1.902, -7.579, 21.23], [-3.245, -10.575, 21.23], [-1.605, -7.579, 21.23], [3.768, -10.575, 21.23], [-1.379, -13.571, 21.23], [0.262, -10.575, 21.23], [-1.68, -5.582, 23.989], [-0.04, -2.586, 23.989], [-5.187, -5.582, 23.989], [0.186, -8.578, 23.989], [1.827, -5.582, 23.989], [-3.321, -8.578, 23.989], [2.053, -11.574, 23.989], [3.693, -8.578, 23.989], [-1.454, -11.574, 23.989]]}, "work_of_adhesion_is_capped": "The calculated work to part is larger than the metal's own work of cohesion, so the work of adhesion is the latter. The work to part is the interface's, and a margin of under about 0.1 J/m² doesn't settle which would break first.", "run_times": ["search of a film's placings with PET-MAD (99 atoms): 67 s on 16 vCPUs (AMD EPYC).", "r²SCAN+rVV10 relaxation of a slab, 5 runs (36 to 99 atoms): 34 to 191 s each on 16 vCPUs (AMD EPYC)."]}